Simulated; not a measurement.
{"formula": "CsTi3Bi5", "space_group": "P6/mmm", "property": "relaxed structure and ground state", "method": {"name": "LAK", "program": "VASP 6.6.1", "in_general": "The crystal is relaxed with density functional theory in VASP, a plane-wave PAW code, using LAK, a meta-GGA functional, with spin. DFT starts from a learned potential's guess (PET-MAD or PET-OMat) where that lies near the starting structure, and from the starting structure too where the guess goes far. A few collinear magnetic orders are tried wherever a moment survives, and the relaxation keeps the starting symmetry unless such an order lowers it. All this is at 0 K, for perfectly ordered crystals, without zero-point energy, spin–orbit coupling, a Hubbard U or long-range dispersion forces. VASP gives the energies, forces and stresses, and our own optimiser moves the atoms and the cell, with the stress corrected for the finite cutoff."}, "values": {"volume_Å3_per_atom": 33.37, "density_g_per_cm3": 7.31, "formation_energy_eV_per_atom": -0.278, "band_gap_eV": 0.0, "magnetic_order": "none"}, "structure": {"cell": {"a": 5.924, "c": 9.882}, "sites": [["Cs", "1a", 0, 0, 0], ["Ti", "3g", 0.5, 0, 0.5], ["Bi", "1b", 0, 0, 0.5], ["Bi", "4h", "1/3", "2/3", 0.2503]], "relaxed_in": "LAK", "starting_structure": "a calculated one from the Open Quantum Materials Database", "before_relaxation": {"space_group": "P6/mmm", "cell": {"a": 5.799, "c": 9.372}, "sites": [["Cs", "1a", 0, 0, 0], ["Ti", "3g", 0.5, 0, 0.5], ["Bi", "1b", 0, 0, 0.5], ["Bi", "4h", "1/3", "2/3", 0.2387]]}}, "notes_on_the_results": {"notes": ["Relaxed CsTi₃Bi₅: space group P6/mmm, 9 atoms in the primitive cell, 33.37 Å³ per atom, 7.31 g/cm³", "Neighbours: Cs has 12 Bi at 4.22 Å [2 more Bi at 4.94 Å]. Ti has 4 Ti at 2.96 Å and 6 Bi (2 at 2.96 and 4 at 3.00 Å). Bi1 has 6 Ti at 2.96 Å. Bi2 has 3 Ti at 3.00 Å, 6 Bi (3 at 3.42 and 3 at 4.22 Å) and 3 Cs at 4.22 Å.", "Formation energy: −0.278 eV per atom, from bcc Cs (space group Im-3m), ω-Ti (space group P6/mmm, ferrimagnetic in LAK, unlike the real metal; LAK puts this form 16 meV per atom lower than hcp Ti) and rhombohedral Bi (space group R-3m).", "Magnetism: no moments.", "This is the lowest state found from two collinear starts. On the structure relaxed from parallel spins, rougher runs with fewer k-points give the states these energies in meV per Ti: no moments, 0; parallel (0.3 μB on Ti), +4.3.", "Band gap (LAK): none, so it is a metal. The density of states at the Fermi level, averaged over about 0.1 eV, is 0.70 per eV per atom."]}, "run_times": {"this_calculation": ["The learned potential PET-MAD, first guess at the structure, which DFT may not use (9 atoms): 19 s on 4 vCPUs (AMD EPYC).", "VASP, LAK single point, 4 runs (9 atoms): from 5.4 min (108 k-points, light settings) to 18 min (108 k-points, spin-polarised, light settings) on 4 vCPUs (AMD EPYC), summing to 38 min.", "The learned potential PET-OMat, finite-difference Hessian to precondition DFT's relaxation, 3 runs (9 atoms): 8 to 9 s each on 4 vCPUs (Intel Xeon), summing to 25 s.", "VASP, LAK relaxation, 3 runs (9 atoms): from 7.6 min (196 k-points, 3 steps) to 35 min (75 k-points, spin-polarised, 5 steps) on 16 vCPUs, summing to 59 min.", "VASP, LAK single point with band energies (9 atoms, 196 k-points, bands at 60 k-points): 6.8 min on 16 vCPUs (AMD EPYC).", "Together these used 20 vCPU-hours."]}}